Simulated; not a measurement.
{"formula": "Na3Y2MnS6", "space_group": "C2/m", "property": "band gap", "method": {"name": "HSE06, without phonons or spin–orbit coupling", "program": "dft", "known_error": "In our tests on 44 magnetic insulators of 3d metals, HSE06 missed the measured gap, mostly an edge of absorption, by 0.7 eV on average, and was usually too wide."}, "notes": ["The least direct gap is taken within one spin.", "HSE06's band edges were sought on its k-mesh, at points where the ground state's bands lie at or near their edges, and where its own levels pointed to a narrower gap. So a place that symmetry doesn't fix is usually taken from those bands, and is only rough.", "HSE06 can hold up moments and open a false gap in a compound that is really a metal, as many with one d electron or a mixed valence are.", "Coordinates of k are in the reciprocal axes of the conventional cell.", "The remaining notes are on the crystal's structure and ground state.", "r²SCAN can choose the wrong magnetic order, or give one to a crystal that really has none."], "caution": "The crystal's structure or ground state is in some doubt; see the notes after the results.", "structure": {"cell": {"a": 6.648, "b": 11.666, "c": 6.96, "beta": 108.19}, "sites": [["Na", "2a", 0, 0, 0], ["Na", "4g", 0, 0.3319, 0], ["Y", "4h", 0, 0.1692, 0.5], ["Mn", "2d", 0, 0.5, 0.5], ["S", "4i", 0.2707, 0, 0.7092], ["S", "8j", 0.2368, 0.3412, 0.7276]], "relaxed_in": "r²SCAN", "starting_structure": "a calculated one from the Alexandria database"}, "values": {"band_gap_eV": 0.67, "gap_type": "indirect", "valence_top_at": "zone-boundary point k = (0, 1, 0)", "conduction_bottom_at": "near k = (0.37, 0, −0.28)", "least_direct_gap_eV": 0.84, "least_direct_gap_at": "zone-boundary point k = (0, 1, 0)"}, "ground_state": {"method": "r²SCAN", "program": "dft", "energy_above_hull_meV_per_atom": 53, "band_gap_eV": 0.06, "magnetic_order": "ferromagnetic", "kind_of_order_is_decided_in_this_method": false}, "notes_on_the_results": {"notes": ["Both edges belong to the majority spin.", "The remaining notes are on the crystal's structure and ground state.", "The magnetic order is undecided, since the lowest states are too close to rank with confidence.", "The gap depends on the order: in r²SCAN and on the same k-points, another state, with opposed spins and no net moment, has a gap of 0.26 eV.", "Calculated moments can open a gap as narrow as this crystal's in one that is really a metal, as r²SCAN's do in TaSe₂, though a real gap may also be wider."]}, "run_times": {"this_property": ["HSE06 single point with band energies, 3 runs (12 atoms, 30 k-points, spin-polarised): from 20 s (bands at 5 k-points) to 46 s (bands at 8 k-points) on 16 vCPUs, summing to 1.8 min.", "PBEsol+U single point, 2 runs (12 atoms, 12 k-points, spin-polarised): 8 to 9 s each on 4 vCPUs (Intel Xeon).", "PBEsol+U search for the lowest filling of the orbitals (12 atoms, 12 k-points, spin-polarised, light settings): 7 s on 4 vCPUs (Intel Xeon).", "Together these used 31 vCPU-minutes."]}}